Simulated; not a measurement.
{"formula": "IrHBr4", "space_group": "C2/c", "property": "orbital make-up of the electronic states", "method": {"name": "r²SCAN+rVV10, with Löwdin's projections of the states", "program": "our DFT code", "known_error": "In our tests on 61 crystals, our DFT code and VASP agreed within 0.05 eV on a centre and 1 point on a share nine times in ten, but another choice of orbitals often changes a share by 10 to 60% of itself, and typically moves a centre by 0.1 eV, or by 0.3 for an early metal's d and 0.7 for a metal's p."}, "notes": ["Our DFT code projects the states on free atoms' orbitals, made orthogonal by Löwdin's method, and our own script averages over energy, so counts and shares are approximate.", "A shell's centre is the mean energy of the middle 80% of its filled states, over all its element's atoms, and its marks are the means around their 10% and 90% points. Its count includes its share of the bonds, so a formally empty shell has one too.", "Energies are from the valence-band top, and states are counted down to −12 eV, or −17 for Br 4p. A shell may have gaps between its marks, so its centre is a mean and needn't be a level. Weight in a distant band can pull a mark far out, and the centre too.", "The shares of the highest filled and the lowest empty state are means over any states that are degenerate with them. Those within 0.3 eV can differ, since a flatter band nearby can outweigh that state.", "The rest of the states lies in shells that aren't named, such as most elements' outer s, or in no orbital, as between the atoms. Most metals' empty p shells aren't projected on, so their neighbours' counts and shares take in part of that weight.", "These states are calculated without spin–orbit coupling, which would split Br 4p and Ir 5d.", "The remaining notes are on the crystal's structure and ground state.", "In our tests on compounds of Rh, Ir, Pd, Pt or Au with oxygen or a halogen, the gap in r²SCAN+rVV10 was typically 30 to 50% narrower than HSE06's, which may itself be too wide."], "structure": {"cell": {"a": 5.884, "b": 17.375, "c": 6.438, "beta": 95.07}, "sites": [["Ir", "4e", 0, 0.0517, 0.25], ["H", "4e", 0, 0.6477, 0.25], ["Br", "8f", 0.2322, 0.0492, 0.5932], ["Br", "8f", 0.2404, 0.1542, 0.1092]], "relaxed_in": "r²SCAN+rVV10", "starting_structure": "a calculated one from the Alexandria database"}, "values": {"filled_shells": {"Ir 5d": {"electrons_per_atom": 7.6, "centre_eV": -2.3, "lower_mark_eV": -5.0, "upper_mark_eV": -0.3}, "H 1s": {"electrons_per_atom": 0.6, "centre_eV": -6.21, "lower_mark_eV": -6.6, "upper_mark_eV": -3.7}, "Br 4p": {"electrons_per_atom": 5.2, "centre_eV": -3.09, "lower_mark_eV": -5.6, "upper_mark_eV": -0.9}}, "shares_within_0.3_eV_of_the_valence_band_top_percent": {"Ir 5d": 54, "Br 4p": 44, "the rest": 1}, "shares_within_0.3_eV_of_the_conduction_band_bottom_percent": {"Ir 5d": 52, "Br 4p": 41, "the rest": 7}, "shares_of_the_highest_filled_state_percent": {"Ir 5d": 55, "Br 4p": 44, "the rest": 1}, "shares_of_the_lowest_empty_state_percent": {"Ir 5d": 56, "Br 4p": 36, "the rest": 8}}, "ground_state": {"method": "r²SCAN+rVV10", "program": "our DFT code", "energy_above_hull_meV_per_atom": 56, "magnetic_order": "none"}, "run_times": {"this_property": ["Our DFT code, r²SCAN+rVV10 single point with density of states (12 atoms, 100 k-points, 900-point k-mesh for the density of states): 58 s on 16 vCPUs (Intel Xeon)."]}}